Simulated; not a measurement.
{"formula": "BaBi2Ta2O9", "space_group": "I4/mmm", "property": "band gap", "method": {"name": "HSE06, without phonons or spin–orbit coupling, but for the values that name the coupling", "program": "dft", "known_error": "In our tests on 25 oxides of early transition metals to which it gave 2 to 4 eV, HSE06 missed the measured gap, mostly an edge of absorption, by 0.4 eV on average, and was usually too wide."}, "notes": ["The change that spin–orbit coupling makes to the gap is from HSE06 made self-consistent with it.", "Coordinates of k are in the reciprocal axes of the conventional cell.", "The remaining notes are on the crystal's structure and ground state.", "A real form can lie above another if it is made at high pressure or temperature. DFT can also misrank two forms, as r²SCAN puts rutile above anatase, and hcp Co above bcc."], "values": {"band_gap_eV": 3.53, "gap_type": "indirect", "valence_top_at": "zone-boundary point k = (0.5, 0.5, 0)", "conduction_bottom_at": "Γ", "least_direct_gap_eV": 3.89, "least_direct_gap_at": "Γ", "band_gap_with_spin_orbit_eV": 3.06, "least_direct_gap_with_spin_orbit_eV": 3.34}, "structure": {"cell": {"a": 3.936, "c": 24.773}, "sites": [["Ba", "2a", 0, 0, 0], ["Bi", "4e", 0, 0, 0.2013], ["Ta", "4e", 0, 0, 0.411], ["O", "2b", 0, 0, 0.5], ["O", "4d", 0, 0.5, 0.25], ["O", "4e", 0, 0, 0.3357], ["O", "8g", 0, 0.5, 0.0816]], "relaxed_in": "r²SCAN", "starting_structure": "a calculated one from the Materials Project"}, "ground_state": {"method": "r²SCAN", "program": "dft", "energy_above_hull_meV_per_atom": 17, "band_gap_eV": 2.62, "band_gap_with_spin_orbit_eV": 2.16, "magnetic_order": "none"}, "notes_on_the_results": {"notes": ["The remaining notes are on the crystal's structure and ground state.", "The crystal lies 17 meV per atom above another structure of this formula, one built by analogy with a form of BaBi₂Nb₂O₉, in space group Cmc2_1."]}, "run_times": {"this_property": ["HSE06 single point with band energies, 2 runs (14 atoms): 53 s (25 k-points, bands at 2 k-points) and 91 s (49 k-points, bands at 4 k-points) on 16 vCPUs (Intel Xeon).", "HSE06+SOC single point with band energies (14 atoms, 25 k-points, bands at 2 k-points): 88 s on 16 vCPUs (AMD EPYC).", "Together these used 62 vCPU-minutes."]}}